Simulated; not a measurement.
{"film": "amorphous In–Zn oxide (In:Zn = 1:1)", "defect": "an oxygen vacancy", "method": "Plane-wave PAW DFT in VASP 6.6.1, with the potentials In_d, Ga_d_GW, Zn, O and H, at 450 eV, in a periodic amorphous cell of about 72 metal atoms, made self-consistent at the one k-point (¼, ¼, ¼). Each run begins with a rough one in PBEsol, which in a charged cell gives a BRMIX warning, as it starts from neutral atoms. Every run is a single point at a structure that r²SCAN relaxed in our DFT code, in a cell that a learned potential had quenched. A defect's structure is a minimum from a search about one site. It needn't be the lowest there, nor its charge the stable one. The cell has one defect for about 100 O, and a uniform background cancels any charge. Its O are matched to the perfect film's by the least movement, which also names any vacant site, and a distance from the defect is from the nearest of that site and its H. The O K edge is the absorption of X-rays by one O's 1s electron, in the dipole approximation, as the mean of three polarisations. The cell is made self-consistent, without spin, with a whole 1s electron or half of one taken from that O and from the cell, in the meta-GGA r²SCAN or LAK. With that density held, the empty levels are found at four special k-points. A line's energy is its level, plus the cost in total energy of the whole hole in the same functional, plus one constant for each method, which puts crystalline ZnO's highest peak at 537.6 eV, the median of seven published spectra, which span 1.1 eV. Lines are Gaussians, 1 eV wide at half height, and there are no vibrations or excitations of a second electron. Everything is for 528 to 548 eV. The edge is where the cross-section first reaches 0.25 Mb, the mean energy is weighted by it, and a peak is a maximum that stands out by 3% of the highest. An initial-state shift is the depth of r²SCAN's 1s level with no hole, less the mean in the perfect cell. For that, the levels of the half of the atoms that lie furthest from the defect are aligned with the perfect cell's. The O is the hydroxyl's, or at a vacancy the one within 4 Å whose level the vacancy changes most, up or down. It's compared with the O at the same site of the perfect film. A film's spectrum would be the mean over all its O. The initial-state shifts aren't corrected for the charged defect's periodic images or background. In, Ga and Zn count as bonded to O within 2.65, 2.35 and 2.5 Å, and to H within 2.45, 2.2 and 2.25, and H to O within 1.3.", "film's_making": "The film is modelled by 7 cubic, periodic and stoichiometric cells of 162 atoms, with no surface and no hydrogen of their own. A learned potential cooled each from a melt, at 10 K/ps from 1,900 to 700 K, at no pressure. 5 more of this film's cells were dropped for beginning to crystallise. r²SCAN relaxed the cells to zero pressure, though a cube keeps a shear stress of about 1 GPa, and aged them: it put a vacancy (neutral, and +2) or a proton at each O, or a hydride beside each metal atom, relaxed, undid that and relaxed again, and kept any form that was over 0.04 eV lower with no O–O or metal–metal bond. A wider search can still find lower ones. A sputtered or ALD film isn't made so, and its structure may differ.", "known_errors": "At three sites in r²SCAN with a whole hole, a 3×3×3 mesh in place of the four k-points changed the cross-section by 1% on average, and moved the edge and peaks by at most 0.1 eV, though a faint peak can come or go. No larger cell was tried, and no second code has repeated a spectrum.", "lab_check": "Six measured peaks of crystalline β-Ga₂O₃, In₂O₃ and Mg(OH)₂ were compared with our nearest ones. On the scale that we had fixed beforehand, from the highest peaks of ZnO and MgO, r²SCAN's with a whole hole were 1.0 eV off on average, or 30% of the peaks' spacing, which misses our bar of 15%. That matched different peaks of MgO, so after seeing the spectra we set the scale here on ZnO alone. On it the miss is 0.5 eV (15%) with a whole hole in either functional, which is no fresh test. Half a hole does as well on the oxides, but gives no separate first peak in the hydroxide. The heights weren't checked, and we found no measured spectrum of a film like these or of a defect.", "series": "O K edges: oxygen vacancies in amorphous In–Zn oxide (In:Zn = 1:1)", "cell": {"name": "cell 7, site 131", "atoms_with_no_defect": "In36 Zn36 O90", "side_Å": 12.81, "film's_density_g/cm³": 6.32}, "charge": "+2", "metals_about_the_vacant_site_in_the_perfect_film": "In3Zn", "atoms_within_4_Å_of_the_defect_or_described_below,_by_their_numbers_in_this_cell,_xyz_in_Å": "the vacant site: 0.00 0.00 0.00; Zn 40: -1.26 1.17 -0.36; O 109: 1.90 0.21 0.60; O 100: 0.09 0.56 -2.07; In 5: 0.62 -0.65 2.29; O 114: 0.43 -2.36 -0.81; O 145: -2.36 -0.22 -1.08; In 28: -0.80 -1.42 -2.11; In 24: 2.13 0.66 -1.48; O 153: -0.65 2.89 0.29; Zn 57: 2.41 -1.75 0.27; O 121: -2.59 0.86 1.32; O 117: -1.35 -1.82 2.25; O 126: 1.29 -2.55 1.73; In 25: -0.55 -3.21 0.78; In 10: -3.14 -1.18 0.83; O 135: 2.78 -1.41 -1.67; O 157: -0.39 0.76 3.44; O 134: 2.03 2.71 -1.31; In 3: 1.47 3.34 0.51; O 113: -2.42 -2.89 -0.15; O 86: 2.01 2.59 2.28", "about_this_form": ["The film doesn't go back once this defect is undone, so its changes include a lasting rearrangement."], "O": "atom 114", "is": "the most changed O within 4 Å", "neighbours_(and_how_many_O_each_metal_has)": "In at 2.02 Å (5 O), In at 2.05 Å (5 O), Zn at 2.09 Å (5 O), Zn at 2.33 Å (5 O)", "from_the_defect_Å": 2.54, "in_the_perfect_film": "Zn at 1.95 Å (4 O), Zn at 1.98 Å (4 O), In at 2.17 Å (5 O), In at 2.21 Å (6 O)", "moved_from_there_Å": 0.93, "initial-state_shift_in_r²SCAN_eV": -0.54, "of_which_the_change_from_the_perfect_film_eV": -0.63, "absorption_in_the_perfect_film": {"cross-section_in_Mb_at_every_0.5_eV_from_528_eV": {"r²SCAN, whole hole": "0.00 0.00 0.00 0.00 0.00 0.02 0.07 0.18 0.34 0.51 0.65 0.84 0.93 0.85 0.75 0.60 0.61 0.79 0.94 1.02 0.92 0.77 0.65 0.58 0.56 0.55 0.55 0.57 0.56 0.49 0.40 0.35 0.33 0.31 0.28 0.26 0.24 0.23 0.23 0.23 0.23", "r²SCAN, half a hole": "0.00 0.00 0.00 0.00 0.02 0.06 0.13 0.23 0.35 0.46 0.64 0.85 0.94 0.93 0.74 0.62 0.70 0.85 1.04 1.12 1.11 0.99 0.88 0.79 0.71 0.68 0.71 0.74 0.73 0.63 0.52 0.47 0.42 0.37 0.34 0.31 0.29 0.27 0.27 0.27 0.26", "LAK, whole hole": "0.00 0.00 0.00 0.00 0.00 0.02 0.08 0.21 0.36 0.51 0.63 0.82 0.90 0.82 0.72 0.58 0.60 0.76 0.90 0.98 0.90 0.75 0.62 0.55 0.54 0.53 0.54 0.55 0.55 0.48 0.38 0.33 0.32 0.30 0.27 0.25 0.24 0.23 0.23 0.23 0.23"}, "peaks_in_eV_(and_Mb)": {"r²SCAN, whole hole": "533.9 (0.93), 537.4 (1.02)", "r²SCAN, half a hole": "534.2 (0.96), 537.6 (1.13), 541.7 (0.74)", "LAK, whole hole": "533.9 (0.90), 537.4 (0.98)"}, "edge_eV": {"r²SCAN, whole hole": 531.74, "r²SCAN, half a hole": 531.58, "LAK, whole hole": 531.65}, "mean_energy_eV": {"r²SCAN, whole hole": 538.32, "r²SCAN, half a hole": 538.57, "LAK, whole hole": 538.28}}, "absorption_with_the_defect": {"cross-section_in_Mb_at_every_0.5_eV_from_528_eV": {"r²SCAN, whole hole": "0.00 0.00 0.00 0.01 0.04 0.10 0.18 0.28 0.45 0.66 0.77 0.68 0.57 0.61 0.70 0.73 0.80 0.87 0.80 0.68 0.60 0.57 0.58 0.58 0.62 0.68 0.64 0.52 0.47 0.45 0.38 0.32 0.30 0.30 0.32 0.36 0.40 0.39 0.36 0.36 0.39", "r²SCAN, half a hole": "0.00 0.00 0.01 0.04 0.09 0.15 0.21 0.29 0.43 0.68 0.84 0.71 0.63 0.70 0.72 0.78 0.93 0.97 0.89 0.78 0.72 0.71 0.68 0.69 0.80 0.85 0.76 0.68 0.66 0.57 0.44 0.39 0.38 0.37 0.39 0.43 0.44 0.42 0.41 0.43 0.43", "LAK, whole hole": "0.00 0.00 0.00 0.02 0.05 0.11 0.20 0.30 0.46 0.65 0.73 0.63 0.55 0.63 0.71 0.72 0.78 0.83 0.74 0.64 0.57 0.55 0.56 0.56 0.58 0.64 0.61 0.50 0.45 0.43 0.38 0.31 0.29 0.30 0.32 0.36 0.41 0.40 0.36 0.36 0.39"}, "peaks_in_eV_(and_Mb)": {"r²SCAN, whole hole": "533.0 (0.77), 536.5 (0.87), 540.6 (0.69), 546.1 (0.41)", "r²SCAN, half a hole": "533.0 (0.84), 536.3 (0.97), 540.4 (0.86), 545.8 (0.44)", "LAK, whole hole": "532.9 (0.73), 536.4 (0.83), 540.6 (0.65), 546.1 (0.41)"}, "edge_eV": {"r²SCAN, whole hole": 531.35, "r²SCAN, half a hole": 531.3, "LAK, whole hole": 531.29}, "mean_energy_eV": {"r²SCAN, whole hole": 538.55, "r²SCAN, half a hole": 538.69, "LAK, whole hole": 538.54}}, "change_from_the_perfect_film_eV": {"edge": {"r²SCAN, whole hole": -0.39, "r²SCAN, half a hole": -0.28, "LAK, whole hole": -0.36}, "mean energy": {"r²SCAN, whole hole": 0.23, "r²SCAN, half a hole": 0.12, "LAK, whole hole": 0.26}}, "run_times": ["r²SCAN ground state, with core levels and field gradients, in VASP, 2 runs (161 to 162 atoms): 746 to 1,091 s each on 16 vCPUs (AMD EPYC, Intel Xeon).", "r²SCAN single point with a core hole, and its absorption at that density, in VASP, 2 runs (161 to 162 atoms): 2,527 to 2,698 s each on 16 vCPUs (Intel Xeon).", "r²SCAN single point with half a core hole, and its absorption at that density, in VASP, 2 runs (161 to 162 atoms): 1,899 to 2,595 s each on 16 vCPUs (AMD EPYC).", "LAK single point with a core hole, and its absorption at that density, in VASP, 2 runs (161 to 162 atoms): 1,819 to 2,092 s each on 16 vCPUs (AMD EPYC).", "LAK ground state, with core levels and field gradients, in VASP, 2 runs (161 to 162 atoms): 672 to 999 s each on 16 vCPUs (AMD EPYC, Intel Xeon)."]}